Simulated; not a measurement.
{"formula": "NaFeMo2O8", "space_group": "C2/c", "property": "effective masses", "method": {"name": "r²SCAN+U without spin–orbit coupling or phonons, as the bare bands' conductivity masses, averaged over each edge's carriers at 300 K", "program": "The DFT code and BoltzTraP2 26.3.1"}, "notes": ["A carrier's mass is the harmonic mean over directions.", "The distance to the next band is the least at one k-point, among the states within 0.1 eV of the edge.", "The moments are held in their order, which a real crystal may have lost at 300 K. Another order, even of nearly the same energy, can halve or double a heavy mass.", "Values are capped at 50 mₑ. A heavier mass is only rough, and the interpolation's noise can make it far too light.", "The magnetic cell is 4 times as large as the crystal's primitive cell. That folds the bands, so the next band can be the same one, brought from another wavevector.", "These masses can depend strongly on the U, and with the same U two codes differed by a quarter in one of our tests. Real carriers in such a crystal may hop as small polarons, which are left out.", "The remaining notes are on the crystal's structure and ground state.", "In our tests on oxides, the gap in r²SCAN with a U missed measured ones by 0.5 eV on average, and was about as often too wide as too narrow.", "r²SCAN+U can choose the wrong magnetic order, or give one to a crystal that really has none."], "caution": "Some of these results are doubtful; see the notes after them.", "values": {"electron_mass_mₑ": 4.5, "electron_masses_by_direction_mₑ": {"along a": 2.0, "along b": 6.2, "along c": "over 50"}, "electron_density_of_states_mass_mₑ": 8.3, "effective_density_of_conduction_states_at_300_K_per_cm3": 6e+20, "distance_to_the_next_conduction_band_of_its_spin_eV": 0.0, "hole_mass_mₑ": 13, "hole_masses_by_direction_mₑ": {"at 6° from a": 9.2, "along b": 10, "at 6° from the normal to the ab plane": "over 50"}, "hole_density_of_states_mass_mₑ": 8.1, "effective_density_of_valence_states_at_300_K_per_cm3": 5.7e+20, "distance_to_the_next_valence_band_of_its_spin_eV": 0.0}, "structure": {"cell": {"a": 9.894, "b": 5.265, "c": 13.617, "beta": 91.03}, "sites": [["Na", "4e", 0, 0.0755, 0.25], ["Fe", "4a", 0, 0, 0], ["Mo", "8f", 0.1778, 0.4644, 0.6194], ["O", "8f", 0.0792, 0.1773, 0.6182], ["O", "8f", 0.103, 0.317, 0.0369], ["O", "8f", 0.1512, 0.1002, 0.4148], ["O", "8f", 0.1723, 0.3976, 0.2339]], "relaxed_in": "r²SCAN+U (U = 2.5 eV on Fe and 2.7 eV on Mo)", "starting_structure": "a calculated one from the Materials Project"}, "ground_state": {"method": "r²SCAN+U", "program": "dft", "energy_above_hull_meV_per_atom": 2, "magnetic_order": "antiferromagnetic"}, "notes_on_the_results": {"notes": ["Electrons: 1.98 mₑ along a, 6.21 along b and 350 along c, with a harmonic mean of 4.49. Their density-of-states mass, with all bands and valleys, is 8.33 mₑ. At the edge's own wavevector, the next band of its spin lies 0.11 eV higher. Among the states within 0.1 eV of the edge, that vertical distance falls to zero.", "Holes: 9.20 mₑ at 6° from a, 10.4 along b and 53 at 6° from the normal to the ab plane, with a harmonic mean of 13.4. Their density-of-states mass, with all bands and valleys, is 8.06 mₑ. At the edge's own wavevector, the next band of its spin lies 0.02 eV lower. Among the states within 0.1 eV of the edge, that vertical distance falls to zero."], "on_the_method": {"known_error": "We have no test on magnets or on bands as narrow as its electrons' and holes', whose masses depend strongly on the functional and the U, and whose real carriers often hop as small polarons."}}, "run_times": {"this_property": ["r²SCAN+U single point with band energies, 13 runs (96 atoms, 32 k-points, spin-polarised): from 2.4 min (bands at 17 k-points) to 8.2 min (bands at 108 k-points) on 16 vCPUs (AMD EPYC), summing to 78 min.", "BoltzTraP2, band interpolation and Boltzmann transport (96 atoms, 58 bands, 415 irreducible k-points): 16 s on 4 vCPUs (AMD EPYC).", "Together these used 21 vCPU-hours."]}}